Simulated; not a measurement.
{"formula": "TlFe3(SO4)2(OH)6", "space_group": "R-3m", "property": "electric field gradients and quadrupole couplings", "method": {"name": "r²SCAN+U (U = 2.5 eV on Fe)", "program": "dft", "known_error": "In our tests on 74 crystals, none a known magnet or with a U, 83 quadrupole couplings lay typically 10% from the measured ones, but small ones can be far off, and in four salts with nearly degenerate d orbitals Fe's Mössbauer splittings were mostly 1.6 to 3 times too large."}, "notes": ["The gradients are for atoms at rest. Vzz is the tensor's principal value of largest size. A coupling is the size of eQVzz/h, for the isotope's tabulated quadrupole moment Q (Stone, IAEA, INDC(NDS)-0833, 2021). A site's number counts its element's sites in the structure's order.", "Spin–orbit coupling is left out, which can move the gradients at and beside Tl. In our tests it moved some heavy elements' by next to nothing, and Bi's in Bi₂Se₃ by over half.", "We haven't compared a gradient at Tl with measurement, so the known error doesn't cover it.", "Our tests had no ²H. Where water or a CH₃, NH₃ or NH₄ group turns, a measured coupling is an average, and can be far smaller.", "The remaining notes are on the crystal's structure and ground state.", "In our tests on oxides, the gap in r²SCAN with a U missed measured ones by 0.5 eV on average, and was about as often too wide as too narrow.", "r²SCAN+U can choose the wrong magnetic order, or give one to a crystal that really has none."], "caution": "Some of these results are doubtful; see the notes after them.", "values": {"sites": {"Tl": {"Vzz_1e21_V_per_m2": -8.8, "asymmetry": 0.01}, "Fe": {"Vzz_1e21_V_per_m2": 6.35, "asymmetry": 0.32}, "H": {"Vzz_1e21_V_per_m2": 3.89, "asymmetry": 0.06, "isotope": "2H", "quadrupole_coupling_size_MHz": 0.269, "highest_NQR_line_MHz": 0.206}, "S": {"Vzz_1e21_V_per_m2": -2.16, "asymmetry": 0.01, "isotope": "33S", "quadrupole_coupling_size_MHz": 3.62, "highest_NQR_line_MHz": 1.81}, "O1": {"Vzz_1e21_V_per_m2": 13.4, "asymmetry": 0.0, "Vzz_axis": "along c (towards a neighbouring S)", "isotope": "17O", "quadrupole_coupling_size_MHz": 8.27, "highest_NQR_line_MHz": 2.48}, "O2": {"Vzz_1e21_V_per_m2": 13.9, "asymmetry": 0.28, "Vzz_axis": "towards a neighbouring S", "isotope": "17O", "quadrupole_coupling_size_MHz": 8.61, "highest_NQR_line_MHz": 2.55}, "O3": {"Vzz_1e21_V_per_m2": 10.6, "asymmetry": 0.8, "Vzz_axis": "towards a neighbouring H", "isotope": "17O", "quadrupole_coupling_size_MHz": 6.57, "highest_NQR_line_MHz": 1.8}}}, "structure": {"cell": {"a": 7.365, "c": 17.638}, "sites": [["Tl", "3a", 0, 0, 0], ["Fe", "9d", 0.5, 0, 0.5], ["H", "18h", 0.1382, 0.8618, 0.5557], ["S", "6c", 0, 0, 0.3053], ["O", "6c", 0, 0, 0.3882], ["O", "18h", 0.1097, 0.8903, 0.7235], ["O", "18h", 0.1281, 0.8719, 0.1373]], "relaxed_in": "r²SCAN+U (U = 2.5 eV on Fe)", "starting_structure": "a measured one from the Crystallography Open Database"}, "ground_state": {"method": "r²SCAN+U", "program": "dft", "energy_above_hull_meV_per_atom": 0, "magnetic_order": "ferrimagnetic", "kind_of_order_is_decided_in_this_method": false}, "notes_on_the_results": {"notes": ["By Löwdin's projections, O1's p orbital along the axis of Vzz holds 1.45 electrons, and the two across it 1.78 each on average; O2's p orbital along the axis of Vzz holds 1.46 electrons, and the two across it 1.79 each on average; O3's p orbital along the axis of Vzz holds 1.55 electrons, and the two across it 1.81 each on average. These counts move charge from anions to cations, so they compare only between sites with like neighbours, and to about 0.03 electron. In our tests such counts followed large changes of a gradient, but not always those of about 10%.", "The gradients are those of the magnetic state, whose order, uneven filling of the orbitals or slight distortion can give a site a gradient or an asymmetry that the structure's symmetry forbids. Where it makes a site's atoms differ, the largest is given. Vzz runs from +10.3 to +10.6 at O3 and from +6.01 to +6.35 at Fe. An NQR line leaves out the hyperfine field of that order, which would split it.", "Where the asymmetry is near 1, Vzz's sign and axis say little.", "The remaining notes are on the crystal's structure and ground state.", "The crystal's relaxation began in space group R32 with 26 atoms in the primitive cell, and ended within 0.03 Å of the higher symmetry of space group R-3m.", "The magnetic order is undecided, since the lowest states are too close to rank with confidence.", "The gap depends on the order: in r²SCAN+U and on the same k-points, another state, with opposed spins and no net moment, has a gap that is 0.17 eV wider.", "A non-collinear magnetic order, of which none was calculated, is likely to be lower.", "In its magnetic order, a distortion shifts atoms by up to 0.01 Å, which is averaged out in the structure that is given."]}, "run_times": {"this_property": ["r²SCAN+U single point with electric field gradients (26 atoms, 6×6×6 k-mesh, spin-polarised): 34 s on 16 vCPUs (AMD EPYC).", "r²SCAN+U single point (26 atoms, 6×6×6 k-mesh, spin-polarised): 47 s on 16 vCPUs (AMD EPYC).", "Together these used 22 vCPU-minutes."]}}